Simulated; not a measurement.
{"formula": "Cs3Ag2PdF9", "space_group": "P-3m1", "property": "band gap", "method": {"name": "HSE06, without phonons or spin–orbit coupling, but for the values that name the coupling", "program": "dft", "known_error": "We have no test on such crystals, and in our tests on nine compounds of Pd, Pt or Ir without moments, none an oxide, fluoride or chloride, HSE06 missed the measured gap by 0.3 eV on average, either way."}, "notes": ["The change that spin–orbit coupling makes to the gap is from HSE06 made self-consistent with it."], "values": {"band_gap_eV": 0.62, "gap_type": "direct", "valence_top_at": "L", "conduction_bottom_at": "L", "least_direct_gap_eV": 0.62, "band_gap_with_spin_orbit_eV": 0.61, "least_direct_gap_with_spin_orbit_eV": 0.61}, "structure": {"cell": {"a": 6.274, "c": 7.679}, "sites": [["Cs", "1a", 0, 0, 0], ["Cs", "2d", "1/3", "2/3", 0.3134], ["Ag", "2d", "1/3", "2/3", 0.822], ["Pd", "1b", 0, 0, 0.5], ["F", "3e", 0.5, 0, 0], ["F", "6i", 0.1523, 0.8477, 0.6478]], "relaxed_in": "r²SCAN", "starting_structure": "a calculated one from the Alexandria database"}, "ground_state": {"method": "r²SCAN", "program": "dft", "energy_above_hull_meV_per_atom": 0, "band_gap_eV": 0.19, "magnetic_order": "none"}, "notes_on_the_results": {"notes": ["The valence bands are as high at K, to within 0.01 eV."]}, "run_times": {"this_property": ["HSE06 single point with band energies, 4 runs (15 atoms): from 23 s (72 k-points, bands at 1 k-point) to 40 s (72 k-points, bands at 9 k-points) on 16 vCPUs, summing to 2.1 min.", "HSE06 single point, 2 runs (15 atoms): 13 s (36 k-points) and 17 s (72 k-points) on 16 vCPUs.", "r²SCAN+SOC single point with band energies (15 atoms, 4×4×4 k-mesh, with a search for the band edges over many further k-points): 10 s on 16 vCPUs (AMD EPYC).", "HSE06+SOC single point with band energies, 2 runs (15 atoms, 36 k-points): 2.9 min (bands at 1 k-point) and 4.2 min (bands at 6 k-points) on 32 vCPUs (Intel Xeon).", "Together these used 4.5 vCPU-hours."]}}